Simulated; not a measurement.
{"formula": "MgTi2O5", "space_group": "Cmcm", "property": "point defect", "of": {"defect": "Li on Mg's site"}, "method": {"name": "HSE06 supercell at one k-point, with the atoms held where r²SCAN left them after a search in PBEsol, and corrected for its size", "program": "VASP 6.6.1, with our DFT code for the band gap and the permittivities, and pydefect 0.10.1 for the correction", "known_error": "Only two deep acceptors' levels were checked, which were 0.06 and 0.13 eV deeper than measured; it binds localised holes less deeply than our study in r²SCAN, by up to 2 eV in the widest gaps."}, "notes": ["Charges from +3 to −1 were calculated, in a supercell of 80 atoms whose images lie 9.7 Å apart. There, at one mean-value k-point, away from Γ, VASP relaxed 13 defect structures with PBEsol, and then, with r²SCAN, the best at each charge that the defect held. A relaxation stops, often at its first step in the second functional, once it is predicted to gain under 4 meV more in the first or 8 meV in the second, and that gain is counted. One that runs out of steps may have up to 50 meV left. The size correction (after Kumagai and Oba) uses a static permittivity of 19 to 27 by axis.", "This Li has no valence electron left to give once the defect's charge is −1, so at +1 the further holes are on the host's atoms, some of which may have formed a new bond. Only the nearest neighbours are listed, so longer bonds may be left out.", "In such a compound of Ti, HSE06's gap may be too wide as well as too narrow, and the levels' depths err with it.", "The remaining notes are on the crystal's structure and ground state.", "In a wide-gap oxide of Ti, V, Nb, Ta, Mo or W, the gap in r²SCAN is typically 0 to 15% below the measured edge of absorption, by our tests."], "caution": "Some of these results are doubtful; see the notes after them.", "structure": {"cell": {"a": 3.729, "b": 9.725, "c": 10.015}, "sites": [["Mg", "4c", 0, 0.196, 0.25], ["Ti", "8f", 0, 0.1328, 0.5672], ["O", "4c", 0, 0.7832, 0.25], ["O", "8f", 0, 0.0465, 0.113], ["O", "8f", 0, 0.3137, 0.0623]], "relaxed_in": "r²SCAN", "starting_structure": "a calculated one from the Materials Project"}, "values": {"host_band_gap_eV": 4.48, "stable_charges": [1, -1], "transition_levels": [{"charges": "+1/-1", "above_valence_band_eV": 1.02, "below_conduction_band_eV": 3.47}]}, "ground_state": {"method": "r²SCAN", "program": "our DFT code", "energy_above_hull_meV_per_atom": 0, "magnetic_order": "none"}, "notes_on_the_results": {"notes": ["VASP then ran HSE06 on three of the defect's structures and on the perfect cell, with the atoms held. Those are the states that were stable in r²SCAN or might become so, and the hybrid hasn't tested any other charge. The valence-band top is the perfect cell's highest level, moved by r²SCAN's step from its k-point to the true top, and the gap of 4.5 eV is HSE06's by our DFT code.", "As the Fermi level rises through the gap, the defect's charge goes from +1 to −1. (+1/−1) lies 1.02 eV above the valence-band top and 3.47 eV below the conduction-band bottom. It takes more than one electron at once (negative U), and there the charge 0 lies 0.19 eV higher.", "Counting from the valence-band top, the study from r²SCAN's energies, in the same gap, has (+1/0) unsettled at 0.60 eV; (0/−1) at 0.96 eV. That study's energy at a charge of 0 isn't plain r²SCAN's, whose self-interaction tends to spread a carrier. The trapped hole's energy is taken from its orbital, as calculated in the same structure without that carrier.", "At a charge of −1, it has 6 O at 1.96 to 2.31 Å, where Mg had 6 O at 2.00 to 2.20 Å. At a charge of +1, it has 6 O at 1.82 to 2.37 Å, where Mg had 6 O at 2.00 to 2.20 Å, and lies 0.3 Å off the site, and one O atom has moved 1.0 Å off its site.", "At a charge of +1, HSE06 leaves a force of 1.1 eV/Å, net of any in the perfect cell, on an atom, so that state might gain up to some tenths of an eV by relaxing. With self-interaction taken out, the study in r²SCAN traps a hole 0.96 eV from the valence-band top, at a charge of 0. Methods can differ by half an eV or more on such a carrier, even on one structure."]}, "run_times": {"this_property": ["Our DFT code, r²SCAN single point (16 atoms, 48 k-points): 5 s on 4 vCPUs (AMD EPYC).", "Our DFT code, HSE06 single point with band energies (16 atoms, 30 k-points, bands at 3 k-points): 40 s on 16 vCPUs (AMD EPYC).", "Our DFT code, r²SCAN single point with band energies (16 atoms, 108 k-points, bands at 4 k-points): 7 s on 4 vCPUs (AMD EPYC).", "Our DFT code, r²SCAN DFPT Γ-point phonons, permittivity and Born charges with their ground state (16 atoms, 48 k-points, further k-points of its own for the field's response): 28 s on 16 vCPUs (AMD EPYC).", "pydefect, finite-size charge corrections, 24 runs: 2 to 4 s each on 4 vCPUs (AMD EPYC), summing to 61 s.", "Its runs, timed or not, include those on the perfect crystal, and the semilocal search for the defect's structures."]}}